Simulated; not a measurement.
{"material": "amorphous Al₀.₈Lu₀.₂O₁.₅ on GaN", "family": "amorphous insulators on GaN and silicon carbide", "design": {"channel": "GaN", "host": "Al", "guest": "Lu", "share": 0.2, "nitrogen": 0}, "what": "one cell of amorphous Al₀.₈Lu₀.₂O₁.₅", "formula": "Al37Lu9O69", "method": "Quenched from the melt with the learned potential PET-MAD, which also gave the vibrations, and relaxed with its cell in r²SCAN (our DFT code). The gap with vibrations is from one snapshot, so its difference from the gap at rest is noisy. A gap is at Γ. It passes over one filled level for every 20 anions, and up to as many empty ones that are spread over fewer than ten atoms. Our DFT code is version 0.2.0, and VASP is version 6.6.1, in our patched build r10. PET-MAD gives forces in two ways, as the gradient of its energy and by a quicker direct prediction, which needn't agree with it. This cell was quenched with the gradient, and the glasses in the method's own check against measurements with the direct forces. The optical permittivity is from r²SCAN in VASP.", "check_against_measurements": {"summary": "Barriers for holes were compared with 18 photoemission values from three groups, mostly of simple oxides on GaN. A change of insulator within one group's values was 0.63 eV off, against 1.03 eV for predicting no change, but among the metal oxides alone it was hardly better than predicting no change. Barriers for electrons failed the same check (1.6 eV off, no better than no change), and oxynitrides, the interface's own dipole and the other properties are unchecked.", "properties": {"barrier for holes": {"bar": "missed, with an error in a change of 0.63 eV, where 0.5 was allowed and predicting no change gives 1.03", "least_change_taken_as_resolved": "0.65 eV"}}, "failed": {"barrier for electrons": "an error in a change of 1.63 eV, against a bar of 0.50 and 1.60 for predicting no change"}}, "known_limit": "Against 12 measured cases on GaN and SiC, ten of this method's conduction edges were within about 0.8 eV, as often high as low. MgO's was about 3 eV too low, and that of an oxide of Al and Ti 1.5 eV too high. So a change in the barrier for electrons between insulators was no better than predicting none.", "caveats": ["By our own rule, a cell is partly crystallised if its cations' strongest Bragg peak is over half a perfect crystal's. Glassy ones have 0.15 to 0.4 of it, and some lie between.", "The hybrid's gaps of these glasses can miss those of real films by about 2 eV either way. Silica's is 9.9 eV against a measured 8.9 (Afanas'ev and Stesmans, 2000), and MgO's barriers on GaN are 2.3 eV for holes and 0.1 for electrons, against a measured 1.2 and 2.8 (Supardan and colleagues, 2019)."], "quench_ps": 14.4, "partly_crystallised": false, "density_g_cm3": 4.704, "optical_permittivity_zz": 2.988, "gap_ev": {"r2scan": 4.657, "hse06": 5.745, "dielectric_dependent_pbe0": 7.338, "dielectric_dependent_pbe0_with_vibrations": 7.097}, "cations": {"Al": {"anions_around": 4.595, "median_bond_angstrom": 1.807}, "Lu": {"anions_around": 7.333, "median_bond_angstrom": 2.31}}, "largest_force_left_ev_angstrom": 0.03, "structure_from_learned_potential": {"lattice_angstrom": [[10.945, 0.0, 0.0], [0.0, 10.945, 0.0], [0.0, 0.0, 10.945]], "sites_fractional": [["O", 0.3944, 0.0543, 0.4147], ["O", 0.3155, 0.634, 0.8905], ["O", 0.0791, 0.5199, 0.0096], ["O", 0.2303, 0.3398, 0.8008], ["Al", 0.1683, 0.8022, 0.5616], ["Al", 0.7145, 0.9695, 0.6871], ["Al", 0.5834, 0.5393, 0.3422], ["Al", 0.3393, 0.5984, 0.5376], ["O", 0.1768, 0.4651, 0.329], ["Lu", 0.6942, 0.3929, 0.8554], ["O", 0.9874, 0.0157, 0.4735], ["Al", 0.6025, 0.9262, 0.9722], ["Lu", 0.1735, 0.356, 0.6074], ["O", 0.6906, 0.4205, 0.366], ["Al", 0.224, 0.7651, 0.9282], ["Al", 0.7195, 0.9936, 0.2222], ["Al", 0.4737, 0.6189, 0.8241], ["O", 0.5432, 0.2074, 0.4605], ["O", 0.8458, 0.4676, 0.9548], ["Al", 0.6594, 0.5642, 0.6132], ["O", 0.851, 0.0418, 0.3038], ["Al", 0.1437, 0.8995, 0.1945], ["O", 0.9995, 0.262, 0.3034], ["Al", 0.1273, 0.0814, 0.528], ["O", 0.6817, 0.0347, 0.0747], ["O", 0.0182, 0.5271, 0.7664], ["Al", 0.3359, 0.4783, 0.2785], ["Lu", 0.4789, 0.6911, 0.1282], ["O", 0.2943, 0.5758, 0.1508], ["O", 0.8236, 0.5706, 0.5981], ["O", 0.2214, 0.1119, 0.95], ["O", 0.4835, 0.881, 0.525], ["O", 0.6417, 0.3192, 0.0445], ["Al", 0.6621, 0.308, 0.4756], ["O", 0.439, 0.5492, 0.6711], ["O", 0.4966, 0.4827, 0.2107], ["O", 0.1147, 0.1618, 0.6686], ["O", 0.4165, 0.5297, 0.4111], ["O", 0.6128, 0.6319, 0.4783], ["Al", 0.8442, 0.089, 0.512], ["Al", 0.5481, 0.0417, 0.4867], ["Al", 0.518, 0.4111, 0.0695], ["O", 0.0648, 0.0411, 0.1485], ["Lu", 0.8906, 0.4067, 0.3777], ["O", 0.3467, 0.1049, 0.7354], ["O", 0.22, 0.949, 0.5326], ["O", 0.6469, 0.5876, 0.774], ["O", 0.6546, 0.6502, 0.2332], ["Al", 0.6934, 0.7522, 0.8175], ["O", 0.1584, 0.2876, 0.1361], ["Al", 0.9491, 0.8077, 0.9277], ["Al", 0.361, 0.0115, 0.9864], ["Lu", 0.6411, 0.8065, 0.4083], ["O", 0.1927, 0.2067, 0.4398], ["O", 0.5851, 0.9992, 0.3042], ["O", 0.465, 0.891, 0.0729], ["O", 0.711, 0.9918, 0.5052], ["O", 0.7412, 0.192, 0.874], ["Al", 0.953, 0.134, 0.2237], ["Al", 0.9208, 0.4568, 0.6609], ["O", 0.7842, 0.8472, 0.2319], ["Al", 0.7649, 0.7211, 0.1307], ["O", 0.3758, 0.0886, 0.1329], ["Al", 0.0629, 0.0789, 0.983], ["O", 0.3387, 0.2972, 0.2864], ["O", 0.9139, 0.7081, 0.059], ["O", 0.9415, 0.4984, 0.2183], ["O", 0.8547, 0.7097, 0.8379], ["Al", 0.2163, 0.1782, 0.7976], ["O", 0.6223, 0.4054, 0.6003], ["O", 0.5142, 0.3031, 0.7841], ["O", 0.2058, 0.5489, 0.614], ["Al", 0.3483, 0.8814, 0.42], ["Al", 0.4361, 0.9611, 0.2251], ["O", 0.9841, 0.9564, 0.9274], ["O", 0.7344, 0.802, 0.6558], ["Al", 0.7239, 0.1832, 0.0296], ["O", 0.9996, 0.2053, 0.9037], ["O", 0.3615, 0.3237, 0.5572], ["O", 0.0438, 0.8155, 0.2873], ["O", 0.8452, 0.3385, 0.7307], ["Al", 0.8671, 0.7299, 0.5929], ["Al", 0.1229, 0.6464, 0.7199], ["Lu", 0.093, 0.6229, 0.1874], ["Al", 0.9155, 0.8861, 0.3501], ["Al", 0.4976, 0.1445, 0.7791], ["Al", 0.1564, 0.3065, 0.3059], ["O", 0.5143, 0.5326, 0.963], ["O", 0.8041, 0.2382, 0.4727], ["O", 0.2435, 0.7668, 0.6999], ["Lu", 0.3936, 0.903, 0.7163], ["Al", 0.3729, 0.2152, 0.4315], ["O", 0.0286, 0.7387, 0.6105], ["O", 0.4632, 0.8032, 0.2977], ["Al", 0.3103, 0.2319, 0.1328], ["O", 0.1735, 0.7909, 0.0804], ["O", 0.5682, 0.0503, 0.6682], ["O", 0.5182, 0.775, 0.8084], ["O", 0.5006, 0.0479, 0.9082], ["O", 0.7051, 0.9201, 0.8446], ["Al", 0.469, 0.3866, 0.6553], ["Lu", 0.2574, 0.4597, 0.9584], ["O", 0.6596, 0.7655, 0.0133], ["O", 0.0003, 0.4065, 0.5348], ["O", 0.0791, 0.7207, 0.8683], ["Al", 0.8798, 0.1905, 0.791], ["O", 0.8579, 0.2026, 0.1157], ["O", 0.2994, 0.8979, 0.8924], ["Al", 0.9514, 0.5828, 0.9123], ["Lu", 0.9662, 0.3676, 0.0731], ["O", 0.3839, 0.3321, 0.037], ["O", 0.8438, 0.0764, 0.678], ["O", 0.2766, 0.9242, 0.2741], ["O", 0.2787, 0.7339, 0.4644], ["O", 0.845, 0.7816, 0.4451]]}, "structure_after_r2scan": {"lattice_angstrom": [[10.814, 0.193, -0.062], [0.193, 10.865, -0.126], [-0.062, -0.126, 11.053]], "sites_fractional": [["O", 0.3804, 0.0653, 0.4506], ["O", 0.3292, 0.6368, 0.8993], ["O", 0.0779, 0.5163, 0.0149], ["O", 0.2209, 0.3411, 0.8089], ["Al", 0.1625, 0.8025, 0.5657], ["Al", 0.7104, 0.9708, 0.6881], ["Al", 0.5847, 0.538, 0.3315], ["Al", 0.34, 0.5987, 0.5319], ["O", 0.1747, 0.4755, 0.3218], ["Lu", 0.7, 0.3891, 0.8583], ["O", 0.9833, 0.0232, 0.4583], ["Al", 0.6011, 0.9237, 0.9685], ["Lu", 0.1761, 0.3579, 0.6167], ["O", 0.6908, 0.4144, 0.3588], ["Al", 0.2295, 0.7678, 0.9371], ["Al", 0.7074, 0.9901, 0.2193], ["Al", 0.482, 0.6157, 0.8228], ["O", 0.5436, 0.208, 0.4503], ["O", 0.8461, 0.4725, 0.9573], ["Al", 0.6537, 0.5648, 0.6083], ["O", 0.8395, 0.0464, 0.2922], ["Al", 0.1525, 0.9018, 0.2049], ["O", 0.9864, 0.2798, 0.2947], ["Al", 0.1182, 0.093, 0.5235], ["O", 0.6842, 0.0324, 0.0711], ["O", 0.0199, 0.5304, 0.7669], ["Al", 0.3377, 0.4731, 0.272], ["Lu", 0.4867, 0.6767, 0.1116], ["O", 0.2959, 0.568, 0.1441], ["O", 0.8219, 0.5708, 0.5896], ["O", 0.2215, 0.1235, 0.9755], ["O", 0.4818, 0.88, 0.5217], ["O", 0.6596, 0.3062, 0.0464], ["Al", 0.6635, 0.3056, 0.4669], ["O", 0.448, 0.5534, 0.6649], ["O", 0.4983, 0.4718, 0.2046], ["O", 0.0947, 0.1729, 0.6623], ["O", 0.4167, 0.5268, 0.4053], ["O", 0.6157, 0.6297, 0.4692], ["Al", 0.8381, 0.0876, 0.5112], ["Al", 0.5398, 0.0464, 0.498], ["Al", 0.5242, 0.3924, 0.0671], ["O", 0.0787, 0.0467, 0.1706], ["Lu", 0.8871, 0.428, 0.3872], ["O", 0.3233, 0.107, 0.7487], ["O", 0.2052, 0.9525, 0.541], ["O", 0.6537, 0.5862, 0.7707], ["O", 0.666, 0.6284, 0.2159], ["Al", 0.6975, 0.752, 0.8171], ["O", 0.1491, 0.2949, 0.1364], ["Al", 0.9512, 0.8103, 0.9357], ["Al", 0.3578, 0.011, 0.9908], ["Lu", 0.6362, 0.8071, 0.4039], ["O", 0.1825, 0.2167, 0.4374], ["O", 0.5718, 0.9929, 0.3009], ["O", 0.4651, 0.883, 0.0624], ["O", 0.7035, 0.995, 0.5051], ["O", 0.7632, 0.1898, 0.8674], ["Al", 0.9537, 0.1357, 0.2333], ["Al", 0.9213, 0.46, 0.6618], ["O", 0.7783, 0.8419, 0.2319], ["Al", 0.7705, 0.7117, 0.1283], ["O", 0.3727, 0.0767, 0.142], ["Al", 0.0502, 0.0912, 0.0061], ["O", 0.3316, 0.295, 0.2827], ["O", 0.9222, 0.7079, 0.0605], ["O", 0.9348, 0.5204, 0.2291], ["O", 0.8597, 0.713, 0.8414], ["Al", 0.1839, 0.1817, 0.8129], ["O", 0.6258, 0.4037, 0.5931], ["O", 0.5135, 0.3032, 0.7797], ["O", 0.2104, 0.5528, 0.6153], ["Al", 0.3359, 0.9014, 0.4407], ["Al", 0.4369, 0.9379, 0.2184], ["O", 0.9822, 0.9583, 0.957], ["O", 0.732, 0.8021, 0.6549], ["Al", 0.7461, 0.1685, 0.0182], ["O", 0.0242, 0.1876, 0.8778], ["O", 0.362, 0.3288, 0.5565], ["O", 0.0478, 0.8176, 0.2873], ["O", 0.8515, 0.3409, 0.7289], ["Al", 0.8641, 0.7308, 0.5867], ["Al", 0.1231, 0.6501, 0.7233], ["Lu", 0.098, 0.6284, 0.1908], ["Al", 0.9113, 0.8869, 0.343], ["Al", 0.4768, 0.1478, 0.7829], ["Al", 0.1519, 0.3148, 0.3041], ["O", 0.5255, 0.5115, 0.9546], ["O", 0.81, 0.2399, 0.4761], ["O", 0.2405, 0.7701, 0.7027], ["Lu", 0.3845, 0.9043, 0.7238], ["Al", 0.3698, 0.2234, 0.4284], ["O", 0.0245, 0.7399, 0.6147], ["O", 0.4808, 0.7809, 0.2745], ["Al", 0.2961, 0.2188, 0.1187], ["O", 0.188, 0.7938, 0.0897], ["O", 0.5577, 0.054, 0.6718], ["O", 0.5188, 0.7747, 0.8107], ["O", 0.4933, 0.0483, 0.9081], ["O", 0.7035, 0.922, 0.8431], ["Al", 0.4757, 0.3864, 0.6504], ["Lu", 0.2618, 0.4606, 0.9626], ["O", 0.6665, 0.7608, 0.0068], ["O", 0.0057, 0.4131, 0.537], ["O", 0.086, 0.721, 0.8756], ["Al", 0.896, 0.1882, 0.7732], ["O", 0.8977, 0.1817, 0.0874], ["O", 0.2892, 0.9036, 0.8939], ["Al", 0.9543, 0.583, 0.9148], ["Lu", 0.9596, 0.383, 0.0927], ["O", 0.3856, 0.3192, 0.0374], ["O", 0.845, 0.0673, 0.6726], ["O", 0.2869, 0.9211, 0.289], ["O", 0.2796, 0.7407, 0.4689], ["O", 0.8462, 0.7876, 0.4431]]}, "run_times": ["r²SCAN and HSE06 on the channel's crystal in our DFT code (4 atoms): 11 s on 16 vCPUs (Intel Xeon).", "melt and quench of the insulator on the channel with PET-MAD, 10 runs (302 atoms): 816 to 1,777 s each on 16 vCPUs (AMD EPYC, Intel Xeon).", "r²SCAN relaxation of the stack in our DFT code, 10 runs (392 atoms): 327 to 624 s each on 16 vCPUs (AMD EPYC, Intel Xeon).", "melt, quench and vibrations of the glass with PET-MAD, on its energy's gradient, 6 runs (115 atoms): 3,887 to 4,027 s each on 4 vCPUs (AMD EPYC).", "r²SCAN relaxation of the glass in our DFT code, 6 runs (115 atoms): 118 to 233 s each on 16 vCPUs (AMD EPYC, Intel Xeon).", "levels of the glass in our DFT code, once with HSE06 and twice with dielectric-dependent PBE0, 6 runs (115 atoms): 235 to 729 s each on 16 vCPUs (AMD EPYC, Intel Xeon)."]}